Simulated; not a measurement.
{"formula": "Tl2PaTe3", "space_group": "C2/m", "property": "band gap", "method": {"name": "HSE06, without phonons or spin–orbit coupling", "program": "dft", "known_error": "We have no test on such magnets, and in our tests on four magnetic dioxides of actinides HSE06 missed the measured gap by 0.3 eV on average."}, "notes": ["Spin–orbit coupling, which is left out, may narrow this gap.", "In our tests on 202 insulators with thallium, it took 0.15 eV off the gap in the median, and up to 1.0.", "HSE06 with spin–orbit coupling isn't set up here for magnets.", "Coordinates of k are in the reciprocal axes of the conventional cell.", "The remaining notes are on the crystal's structure and ground state.", "Few compounds of Pa have been made, so a missing competing phase is likelier than usual.", "A partly filled 5f shell has several states in r²SCAN, and a calculation can end in one that is up to 0.1 eV per atom above the lowest, with another gap and another ranking of the magnetic orders.", "r²SCAN+rVV10 can choose the wrong magnetic order, or give one to a crystal that really has none."], "caution": "The crystal's structure or ground state is in some doubt; see the notes after the results.", "values": {"band_gap_eV": 1.75, "gap_type": "indirect", "valence_top_at": "zone-boundary point k = (0, 0, 0.5)", "conduction_bottom_at": "zone-boundary point k = (0.5, 0.5, −0.5)", "least_direct_gap_eV": 2.08, "least_direct_gap_at": "zone-boundary point k = (0, 0, 0.5)", "band_gap_with_spin_orbit_eV": null}, "structure": {"cell": {"a": 8.003, "b": 13.65, "c": 8.353, "beta": 107.88}, "sites": [["Tl", "2a", 0, 0, 0], ["Tl", "2d", 0, 0.5, 0.5], ["Tl", "4g", 0, 0.3458, 0], ["Pa", "4h", 0, 0.1691, 0.5], ["Te", "4i", 0.21, 0, 0.7134], ["Te", "8j", 0.2414, 0.1812, 0.2712]], "relaxed_in": "r²SCAN+rVV10", "starting_structure": "a calculated one from the Alexandria database"}, "ground_state": {"method": "r²SCAN+rVV10", "program": "dft", "energy_above_hull_meV_per_atom": 0, "band_gap_eV": 0.85, "magnetic_order": "antiferromagnetic"}, "notes_on_the_results": {"notes": ["The remaining notes are on the crystal's structure and ground state.", "The ground state's moments on protactinium are the spins alone, without the orbital moments that spin–orbit coupling brings. The real moments on protactinium, and their order, may be quite different, or they may vanish."]}, "run_times": {"this_property": ["HSE06 single point with band energies (12 atoms, 3×3×3 k-mesh, bands at 10 k-points, spin-polarised): 9.8 min on 16 vCPUs (AMD EPYC).", "HSE06 single point with band energies (12 atoms, 3×3×3 k-mesh, bands at 10 k-points, spin-polarised): 10 min on 32 vCPUs (Intel Xeon).", "PBEsol+U single point, 2 runs (12 atoms, 8 k-points, spin-polarised): 23 s to 6.4 min each on 4 vCPUs (Intel Xeon).", "PBEsol+U search for the lowest filling of the orbitals (12 atoms, 8 k-points, spin-polarised, light settings): 7.9 min on 4 vCPUs (Intel Xeon).", "Together these used 9.1 vCPU-hours."]}}